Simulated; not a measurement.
{"formula": "CaV3O5", "space_group": "P2_1/m", "property": "band gap and magnetic moments under pressure", "method": {"name": "r²SCAN+U (U = 1 eV on V), from cells of slightly less and more volume with the shape and atoms relaxed, at 0 K", "program": "dft", "known_error": "In our tests of r²SCAN on nine mostly stiff crystals without moments, the gap's dE/d ln V was on average 1.0 eV from the measured one and its dE/dP 7 meV per GPa, though a soft crystal's error per GPa can be many times that, and those tests say nothing of a magnet's slopes."}, "notes": ["The remaining notes are on the crystal's structure and ground state.", "In our tests on oxides, the gap in r²SCAN with a U missed measured ones by 0.5 eV on average, and was about as often too wide as too narrow.", "r²SCAN+U can choose the wrong magnetic order, or give one to a crystal that really has none.", "With a U, an order of the d orbitals can distort a crystal far more than it really does."], "structure": {"cell": {"a": 3.021, "b": 12.601, "c": 5.171, "beta": 105.33}, "sites": [["Ca", "2e", 0.4722, 0.25, 0.9639], ["V", "2a", 0, 0, 0], ["V", "4f", 0.2716, 0.6089, 0.539], ["O", "2e", 0.8116, 0.25, 0.619], ["O", "4f", 0.0904, 0.1408, 0.2037], ["O", "4f", 0.3643, 0.0485, 0.7135]], "relaxed_in": "r²SCAN+U (U = 1 eV on V)", "starting_structure": "a calculated one from the Open Quantum Materials Database"}, "values": {"gap_slope_with_pressure_meV_per_GPa": -15.2, "gap_slope_with_log_volume_eV": 2.62, "least_direct_gap_slope_with_log_volume_eV": 2.62, "log_moment_slope_with_log_volume": 0.24, "hydrostatic_bulk_modulus_GPa": 172}, "ground_state": {"method": "r²SCAN+U", "program": "dft", "energy_above_hull_meV_per_atom": 16, "band_gap_eV": 0.41, "magnetic_order": "antiferromagnetic"}, "notes_on_the_results": {"notes": ["With 2% less and more volume (steps of 0.02 in ln V), and the shape and atoms relaxed, in the same magnetic order, the pressure changes by +3.59 and −3.31 GPa, which is a bulk modulus of 172 GPa. Each 1% of volume changes a by 0.27%, b by 0.34% and c by 0.38%, and the angles too.", "The r²SCAN+U gap changes by −52 meV when squeezed and by +52 meV when stretched, so dE/d ln V is 2.62 eV and dE/dP is −15.2 meV per GPa.", "The gap stays direct, so the least direct gap has nearly the same slope.", "The integral of the spin density's size, which is 0.76 μB per atom, changes by −0.48% when squeezed and by +0.47% when stretched, so d ln m/d ln V is 0.24.", "The remaining notes are on the crystal's structure and ground state.", "The crystal's relaxation began in space group Cmcm with 18 atoms in the primitive cell, and didn't keep that symmetry."]}, "run_times": {"this_property": ["r²SCAN+U relaxation in a fixed cell, 7 runs (36 atoms, 96 k-points, spin-polarised): from 31 s (1 step) to 2.7 min (7 steps) on 16 vCPUs (AMD EPYC), summing to 11 min.", "r²SCAN+U single point with band energies, 3 runs (36 atoms, 96 k-points, bands at 42 k-points, spin-polarised): 36 to 63 s each on 16 vCPUs (AMD EPYC), summing to 2.5 min.", "Together these used 3.5 vCPU-hours."]}}